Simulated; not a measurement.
{"formula": "MgTaNbO6", "space_group": "P-31c", "property": "orbital make-up of the electronic states", "method": {"name": "r²SCAN, with Löwdin's projections of the states", "program": "our DFT code", "known_error": "In our tests on 61 crystals, our DFT code and VASP agreed within 0.05 eV on a centre and 1 point on a share nine times in ten, but another choice of orbitals often changes a share by 10 to 60% of itself, and typically moves a centre by 0.1 eV, or by 0.3 for an early metal's d and 0.7 for a metal's p."}, "notes": ["Our DFT code projects the states on free atoms' orbitals, made orthogonal by Löwdin's method, and our own script averages over energy, so counts and shares are approximate.", "A shell's centre is the mean energy of the middle 80% of its filled states, over all its element's atoms, and its marks are the means around their 10% and 90% points. Its count includes its share of the bonds, so a formally empty shell has one too.", "What a shell has below the lowest energy that is counted, as in the 2s bands of N, O and F, is left out, so its count can be short.", "Energies are from the valence-band top, and states are counted down to −12 eV. A shell may have gaps between its marks, so its centre is a mean and needn't be a level. Weight in a distant band can pull a mark far out, and the centre too.", "The shares of the highest filled and the lowest empty state are means over any states that are degenerate with them. Those within 0.3 eV can differ, since a flatter band nearby can outweigh that state.", "The rest of the states lies in shells that aren't named, such as most elements' outer s, or in no orbital, as between the atoms. Most metals' empty p shells aren't projected on, so their neighbours' counts and shares take in part of that weight.", "These states are calculated without spin–orbit coupling, which would split Ta 5d.", "The remaining notes are on the crystal's structure and ground state.", "In a wide-gap oxide of Ti, V, Nb, Ta, Mo or W, the gap in r²SCAN is typically 0 to 15% below the measured edge of absorption, by our tests."], "caution": "The crystal's structure or ground state is in some doubt; see the notes after the results.", "structure": {"cell": {"a": 5.186, "c": 8.999}, "sites": [["Mg", "2b", 0, 0, 0], ["Ta", "2c", "1/3", "2/3", 0.25], ["Nb", "2d", "2/3", "1/3", 0.25], ["O", "12i", 0.0005, 0.3507, 0.1332]], "relaxed_in": "r²SCAN", "starting_structure": "a calculated one from the Alexandria database"}, "values": {"filled_shells": {"Ta 5d": {"electrons_per_atom": 2.3, "centre_eV": -3.62, "lower_mark_eV": -4.8, "upper_mark_eV": -1.7}, "Nb 4d": {"electrons_per_atom": 2.5, "centre_eV": -3.67, "lower_mark_eV": -4.8, "upper_mark_eV": -1.6}, "O 2p": {"electrons_per_atom": 4.9, "centre_eV": -2.22, "lower_mark_eV": -4.4, "upper_mark_eV": -0.5}}, "shares_within_0.3_eV_of_the_valence_band_top_percent": {"O 2p": 97, "Nb 4d": 1, "Ta 5d": 1, "the rest": 1}, "shares_within_0.3_eV_of_the_conduction_band_bottom_percent": {"Nb 4d": 54, "O 2p": 22, "Ta 5d": 19, "the rest": 5}, "shares_of_the_highest_filled_state_percent": {"O 2p": 98, "the rest": 2}, "shares_of_the_lowest_empty_state_percent": {"Nb 4d": 48, "O 2p": 23, "Ta 5d": 20, "the rest": 9}}, "ground_state": {"method": "r²SCAN", "program": "our DFT code", "energy_above_hull_meV_per_atom": 99, "magnetic_order": "none"}, "notes_on_the_results": {"notes": ["The remaining notes are on the crystal's structure and ground state.", "Another structure of this formula, one built by analogy with a form of MnTaNbO₆, in space group P2_12_12, lies 99 meV per atom below the crystal."]}, "run_times": {"this_property": ["Our DFT code, r²SCAN single point with density of states (18 atoms, 108 k-points, 1,183-point k-mesh for the density of states): 23 s on 16 vCPUs (Intel Xeon)."]}}